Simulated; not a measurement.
{"material": "amorphous Hf₅₈Sc₂₃Al₁₉ oxide", "nominal_atomic_percent": {"Al": 6.81, "Hf": 20.79, "O": 64.16, "Sc": 8.24}, "how_its_cells_were_made": "The learned potential PET-MAD-S 1.6 cooled 6 melts of about 101 atoms (starting temperature 3900 to 4500 K) at 86 to 98 K/ps, with its pressure corrected to DFT's, to 45% of their starting temperature, and then to 300 K in a few ps. VASP, in r²SCAN+rVV10 without spin, then relaxed each glass's atoms and volume at 0 K. Springs kept the hot anions from pairing. So fast a quench leaves more disorder than a real glass has, and the composition may really crystallise or unmix.", "cell": "Number 1 of 6. One cell's values scatter about the glass's.", "atoms_in_the_cell": {"Al": 7, "Hf": 21, "O": 66, "Sc": 9}, "structure": {"method": "A learned potential's quench, last relaxed in r²SCAN+rVV10 by our DFT code.", "cubic_cell_side_angstrom": 10.683, "positions_angstrom": {"Al": [[5.28, 5.07, 6.74], [8.33, 5.63, 2.58], [4.66, 1.95, 1.25], [8.07, 4.35, 5.11], [1.08, 2.7, 6.24], [6.09, 4.6, 0.21], [5.55, 0.32, 4.07]], "Hf": [[6.98, 1.15, 9.92], [8.73, 6.05, 10.37], [7.97, 1.15, 2.96], [7.76, 8.85, 1.69], [2.02, 1.61, 0.19], [4.04, 2.14, 6.63], [8.4, 1.2, 6.31], [2.79, 7.54, 7.24], [3.19, 4.53, 1.45], [10.34, 9.67, 4.09], [2.74, 9.0, 4.23], [0.1, 5.61, 7.84], [8.49, 9.18, 8.99], [4.11, 7.48, 1.34], [8.2, 7.27, 6.5], [6.07, 9.61, 6.72], [5.58, 7.16, 9.18], [4.19, 10.21, 9.19], [1.36, 10.55, 7.56], [10.62, 3.62, 2.74], [5.51, 6.86, 4.08]], "O": [[2.33, 6.4, 0.99], [8.87, 7.32, 2.4], [7.42, 5.31, 1.1], [6.44, 10.14, 8.91], [4.57, 8.59, 7.75], [8.94, 0.55, 9.51], [7.0, 5.5, 3.82], [5.41, 3.46, 7.37], [9.35, 4.87, 3.93], [9.81, 5.08, 1.49], [3.33, 3.64, 3.32], [7.67, 0.37, 0.99], [5.79, 1.51, 2.67], [6.95, 10.04, 3.26], [7.38, 7.84, 10.47], [3.53, 3.03, 0.08], [4.58, 8.51, 10.36], [3.27, 8.87, 2.37], [9.55, 2.05, 2.07], [2.42, 9.16, 8.73], [10.49, 1.3, 7.06], [0.6, 3.67, 7.65], [1.8, 9.08, 6.2], [8.6, 3.26, 6.39], [6.81, 5.51, 9.3], [9.23, 7.16, 8.38], [5.0, 0.8, 10.6], [9.53, 5.74, 6.25], [7.7, 1.92, 8.14], [1.42, 6.12, 6.14], [4.37, 6.14, 7.76], [7.44, 2.92, 4.08], [9.46, 9.1, 0.12], [4.51, 9.79, 4.8], [6.95, 7.96, 7.92], [9.25, 0.67, 4.58], [4.87, 4.99, 5.06], [0.19, 2.07, 10.3], [5.25, 3.72, 1.62], [0.85, 8.01, 3.53], [0.74, 2.79, 4.46], [6.53, 7.98, 5.44], [2.59, 0.97, 8.97], [8.2, 9.86, 6.97], [10.54, 9.5, 8.39], [1.47, 3.33, 1.53], [9.53, 8.16, 5.23], [3.15, 1.25, 1.97], [4.76, 5.82, 0.09], [4.46, 1.82, 4.73], [1.16, 5.39, 3.35], [1.18, 10.37, 0.36], [2.19, 1.25, 6.24], [6.68, 3.11, 10.13], [7.05, 5.38, 6.49], [9.28, 4.51, 9.07], [5.98, 7.76, 2.31], [10.56, 6.86, 10.61], [6.6, 0.62, 5.54], [2.73, 3.64, 6.08], [4.11, 5.99, 2.82], [4.66, 0.41, 7.41], [1.5, 6.82, 8.59], [9.41, 10.01, 2.44], [3.55, 7.25, 5.11], [1.45, 10.61, 3.97]], "Sc": [[9.91, 0.37, 0.6], [5.48, 3.49, 3.62], [7.36, 3.88, 8.11], [0.51, 6.68, 1.81], [0.76, 8.58, 9.91], [0.01, 6.47, 4.74], [2.49, 1.78, 3.81], [9.9, 2.48, 8.7], [2.81, 5.16, 4.68]]}}, "density": {"method": "The volume that VASP's r²SCAN+rVV10 gave after the learned potential's quench.", "known_error": "It was 4% from the measured density (root mean square) in 45 oxide glasses and dense films.", "g_per_cm3": 7.35}, "thermal_conductivity": {"method": "Calculated by the harmonic theory of Allen and Feldman, in r²SCAN+rVV10 without spin, by our plane-wave PAW DFT code. That relaxed the cell's atoms again at its volume, to 0.003 eV/Å, and found its force constants by perturbation theory, at 500 eV and Γ. They were interpolated to 4×4×4 wavevectors, with the long-ranged forces of the Born charges. A mode's diffusivity sums its couplings to the others by the heat flux, and we gave that sum's delta function a Gaussian's standard deviation of 1.2 meV, which is four spacings of the lower half of the modes. The modes have Bose–Einstein statistics, and the structure is frozen at every temperature. Anharmonicity, the long free paths of sound waves, any electrons' heat and a film's interfaces are left out.", "known_error": "It usually reads low, and it failed its check on films. For about 55 bulk oxide glasses at room temperature, it gave a median 0.8 of the measured value, and 0.65 to 1.1 for eight in ten. About a quarter of those were measured as diffusivities, which we multiplied by our own heat capacities. For 19 oxide and nitride films the median was 0.8 too, but that range was 0.5 to 1.6, and it predicted the changes between one laboratory's films no better than assuming none. In–Zn and In–Ga–Zn oxides read 0.45 to 0.75, and no oxide of Hf or Zr could be checked. Other temperatures are nearly unchecked, and the cold values can be much lower still, as Si₃N₄'s was at 100 K.", "at_300_k_w_per_m_k": 0.881, "along_x_y_and_z_at_300_k_w_per_m_k": [0.891, 0.869, 0.884], "by_temperature_w_per_m_k": {"100 K": 0.379, "150 K": 0.557, "200 K": 0.7, "250 K": 0.805, "300 K": 0.881, "400 K": 0.977, "500 K": 1.03, "600 K": 1.06}}, "dielectric_response": {"method": "Perturbation theory in r²SCAN+rVV10 by our DFT code, on a shifted 2×2×2 mesh, with the ions' part from the harmonic modes at Γ. One soft mode can dominate that part in a cell.", "known_error": "These weren't themselves checked against measurements. In 356 oxide cells both constants were a median 2% above those of a method in VASP, whose static constant erred by about 25% against measured oxides. That one was 1.6 to 1.8 times too high for five of nine films with much La or Zr, and only 0.4 to 0.6 of the four highest measured constants, those of Nb₂O₅, SrTa₂O₆, LaLuO₃ and a bismuth borate.", "electronic_dielectric_constant": 4.15, "static_dielectric_constant": 17.1, "mean_born_charges_e": {"Al": 3.03, "Hf": 4.9, "O": -2.38, "Sc": 3.67}}, "run_times": ["r²SCAN+rVV10 relaxation, perturbation theory with a field and Allen–Feldman sums in our DFT code (103 atoms): 749 s on 16 vCPUs (AMD EPYC)."]}